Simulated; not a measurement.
{"series": "Sb adatoms on faces of Cu", "what_changes": "the face", "about": "These values are gathered from the members' own records, and the series may have further members that aren't given here. A pair of members is compared in the methods that have both. The methods disagree on it if two put it in opposite orders, each by more than any stated margin, and it's otherwise too close to tell if one is within that margin. Signs are counted likewise. A percentage is null where the mean size is within the margin. Agreement between methods doesn't show that they're right.", "quantities": [{"quantity": "barrier for hopping, in the easiest direction, in eV", "methods_and_checks": ["Plane-wave PAW in the DFT code. Sites and paths were searched on a learned potential that was corrected to each member's first method, and were converged in every semilocal one, while any hybrid's values are single points. A barrier for hopping is the highest saddle on the lowest route that was found from the adatom's lowest site to a copy of it, less that site's energy. On flat faces, mostly of metals, r²SCAN+rVV10's barriers have a median error of 26% against 87 measurements, which misses our mark of 20%."], "members": [{"member": "Cu(100)", "r²SCAN+rVV10": 0.694, "PBEsol": 0.695, "RPBE": 0.632}, {"member": "Cu(110)", "r²SCAN+rVV10": 0.339, "PBEsol": 0.337, "RPBE": 0.317}, {"member": "Cu(111)", "r²SCAN+rVV10": 0.035, "PBEsol": 0.037, "RPBE": 0.04}], "agreement": {"margin": 0.02, "all methods": {"on_each_member's_sign": {"agree": 3, "disagree": 0}, "on_each_pair's_order": {"agree": 3, "disagree": 0}}, "PBEsol against r²SCAN+rVV10": {"on_each_member's_sign": {"agree": 3, "disagree": 0}, "on_each_pair's_order": {"agree": 3, "disagree": 0}, "mean_difference": 0.000333, "mean_absolute_difference_as_percent_of_the_mean_size": 0.5, "mean_absolute_difference_in_changes_between_members_as_percent_of_their_mean_size": 0.6}, "RPBE against r²SCAN+rVV10": {"on_each_member's_sign": {"agree": 3, "disagree": 0}, "on_each_pair's_order": {"agree": 3, "disagree": 0}, "mean_difference": -0.0263, "mean_absolute_difference_as_percent_of_the_mean_size": 8.3, "mean_absolute_difference_in_changes_between_members_as_percent_of_their_mean_size": 10.2}}}, {"quantity": "barrier for exchange with a surface atom, in eV", "methods_and_checks": ["Plane-wave PAW in the DFT code. Sites and paths were searched on a learned potential that was corrected to each member's first method, and were converged in every semilocal one, while any hybrid's values are single points. In an exchange the adatom takes a surface atom's place, and that atom becomes the adatom. On flat faces, mostly of metals, r²SCAN+rVV10's barriers have a median error of 26% against 87 measurements, which misses our mark of 20%."], "members": [{"member": "Cu(100)", "r²SCAN+rVV10": 1.0, "PBEsol": 0.97, "RPBE": 0.83}, {"member": "Cu(110)", "r²SCAN+rVV10": 0.549, "PBEsol": 0.518, "RPBE": 0.469}], "agreement": {"margin": 0.02, "all methods": {"on_each_member's_sign": {"agree": 2, "disagree": 0}, "on_each_pair's_order": {"agree": 1, "disagree": 0}}, "PBEsol against r²SCAN+rVV10": {"on_each_member's_sign": {"agree": 2, "disagree": 0}, "on_each_pair's_order": {"agree": 1, "disagree": 0}, "mean_difference": -0.0305, "mean_absolute_difference_as_percent_of_the_mean_size": 3.9, "mean_absolute_difference_in_changes_between_members_as_percent_of_their_mean_size": 0.2}, "RPBE against r²SCAN+rVV10": {"on_each_member's_sign": {"agree": 2, "disagree": 0}, "on_each_pair's_order": {"agree": 1, "disagree": 0}, "mean_difference": -0.125, "mean_absolute_difference_as_percent_of_the_mean_size": 16.1, "mean_absolute_difference_in_changes_between_members_as_percent_of_their_mean_size": 20.0}}}, {"quantity": "adsorption energy, in eV", "methods_and_checks": ["Plane-wave PAW in the DFT code. Sites and paths were searched on a learned potential that was corrected to each member's first method, and were converged in every semilocal one, while any hybrid's values are single points. An adsorption energy is from the clean slab and the free atom, and is negative where the atom binds. Against 26 measured adsorption energies of metal atoms, nearly all on metals, r²SCAN+rVV10's median error is 26% (0.53 eV; always guessing the measured median gives 15%), and it binds too strongly in 21. That misses our mark of 10%."], "members": [{"member": "Cu(100)", "r²SCAN+rVV10": -3.824, "PBEsol": -4.024, "RPBE": -3.017}, {"member": "Cu(110)", "r²SCAN+rVV10": -4.236, "PBEsol": -4.445, "RPBE": -3.374}, {"member": "Cu(111)", "r²SCAN+rVV10": -3.307, "PBEsol": -3.503, "RPBE": -2.595}], "agreement": {"margin": 0.02, "all methods": {"on_each_member's_sign": {"agree": 3, "disagree": 0}, "on_each_pair's_order": {"agree": 3, "disagree": 0}}, "PBEsol against r²SCAN+rVV10": {"on_each_member's_sign": {"agree": 3, "disagree": 0}, "on_each_pair's_order": {"agree": 3, "disagree": 0}, "mean_difference": -0.202, "mean_absolute_difference_as_percent_of_the_mean_size": 5.3, "mean_absolute_difference_in_changes_between_members_as_percent_of_their_mean_size": 1.4}, "RPBE against r²SCAN+rVV10": {"on_each_member's_sign": {"agree": 3, "disagree": 0}, "on_each_pair's_order": {"agree": 3, "disagree": 0}, "mean_difference": 0.794, "mean_absolute_difference_as_percent_of_the_mean_size": 20.9, "mean_absolute_difference_in_changes_between_members_as_percent_of_their_mean_size": 16.1}}}]}